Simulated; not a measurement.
{"formula": "K3TlAc2O6", "space_group": "C2/m", "property": "Bader charges", "method": {"name": "r²SCAN, with Bader's analysis of the density", "program": "our DFT code", "known_error": "In our tests on over 100 crystals, our DFT code's and VASP's mean charges of an element differed by 0.01 e in the median, and by about 0.3 e at most, in perchlorates, where our DFT code's match a calculation with all the electrons."}, "notes": ["A Bader charge is not an oxidation state: in a salt it's usually smaller, and in an alloy it also counts how the atoms share the space.", "Our own script averages the atoms' charges, and gives any maximum of the density on a bond between two like atoms of a non-metal or metalloid to those atoms.", "The values leave out spin–orbit coupling.", "The remaining notes are on the crystal's structure and ground state.", "The gap in r²SCAN is typically 20 to 30% too narrow, by our tests.", "With spin–orbit coupling a gap in r²SCAN is usually too narrow, so it needn't be nearer the real one than the gap without."], "structure": {"cell": {"a": 6.41, "b": 11.115, "c": 6.627, "beta": 108.45}, "sites": [["K", "2a", 0, 0, 0], ["K", "4g", 0, 0.344, 0], ["Tl", "2d", 0, 0.5, 0.5], ["Ac", "4h", 0, 0.1673, 0.5], ["O", "4i", 0.2473, 0, 0.6995], ["O", "8j", 0.225, 0.3416, 0.702]], "relaxed_in": "r²SCAN", "starting_structure": "a calculated one from the Alexandria database"}, "values": {"mean_charges_e": {"K": 0.81, "Tl": 1.42, "Ac": 2.19, "O": -1.37}, "mean_basin_volumes_Å3": {"K": 19.8, "Tl": 17.8, "Ac": 22.3, "O": 17.0}}, "ground_state": {"method": "r²SCAN", "program": "our DFT code", "energy_above_hull_meV_per_atom": 48, "magnetic_order": "none"}, "run_times": {"this_property": ["Our DFT code, r²SCAN single point with Bader charges (12 atoms, 192 k-points): 16 s on 4 vCPUs (AMD EPYC)."]}}